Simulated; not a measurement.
{"formula": "ZnGa12Al6", "space_group": "R-3", "property": "plasma frequency and Fermi velocity", "method": {"name": "r²SCAN", "program": "The DFT code and BoltzTraP2 26.3.1", "known_error": "In our tests on 28 metals, its plasma frequencies missed the measured ones by 13% in the median and were mostly too high, most of all in the magnets Fe and FeSn, at 1.7 and 2.6 times the measured."}, "notes": ["BoltzTraP2 interpolated the bands from 7790 irreducible k-points. The sums over the Fermi surface are at 300 K, without spin–orbit coupling. The plasma frequency is Drude's, unscreened. All electrons are taken to have one mean free path λ, which isn't calculated. Correlations that make electrons heavier are left out."], "values": {"plasma_frequency_eV": 6.81, "rms_fermi_velocity_1e5_m_per_s": 9.54, "resistivity_times_mean_free_path_1e-16_ohm_m2": 10.6, "lowest_plasma_frequency_eV": 6.14, "highest_plasma_frequency_eV": 7.12, "resistivity_times_mean_free_path_along_best_axis_1e-16_ohm_m2": 9.86, "resistivity_times_mean_free_path_along_worst_axis_1e-16_ohm_m2": 12.4}, "structure": {"cell": {"a": 11.612, "c": 8.68}, "sites": [["Zn", "3a", 0, 0, 0], ["Ga", "18f", 0.0133, 0.2323, 0.438], ["Ga", "18f", 0.0662, 0.5908, 0.6316], ["Al", "18f", 0.0056, 0.8627, 0.2581]], "relaxed_in": "r²SCAN", "starting_structure": "a calculated one from the Alexandria database"}, "ground_state": {"method": "r²SCAN", "program": "dft", "energy_above_hull_meV_per_atom": 119, "magnetic_order": "none"}, "notes_on_the_results": {"notes": ["The plasma frequency is 7.12 eV in the ab plane and 6.14 along c, with a root mean square of 6.81. On their own k-mesh, these sums have 0.35 states per eV and atom at the Fermi level.", "The resistivity times λ is 9.86 × 10⁻¹⁶ Ω m² in the ab plane and 12.4 along c, with a harmonic mean of 10.6."]}, "run_times": {"this_property": ["r²SCAN single point with band energies, 17 runs (19 atoms, 162 k-points): from 16 s (bands at 40 k-points) to 2.5 min (bands at 1,299 k-points) on 16 vCPUs (Intel Xeon), summing to 27 min.", "BoltzTraP2, band interpolation and Boltzmann transport, 5 runs (19 atoms): from 7 s (12 bands, 40 irreducible k-points) to 35 s (13 bands, 2,238 irreducible k-points) on 4 vCPUs (AMD EPYC), summing to 82 s.", "BoltzTraP2, band interpolation and Boltzmann transport (19 atoms, 13 bands, 7,790 irreducible k-points): 3.3 min on 32 vCPUs (Intel Xeon).", "Together these used 9.0 vCPU-hours."]}}